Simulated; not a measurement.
{"formula": "LaMg3", "space_group": "Fm-3m", "property": "surface energy and work function", "of": {"face": "(1 0 0)", "terminations": ["LaMg, with 2 Mg at 1.88 Å beneath it as cut", "2 Mg, with LaMg at 1.88 Å beneath it as cut"]}, "method": {"name": "r²SCAN on a slab", "program": "dft", "known_error": "In our r²SCAN tests, work functions were 0.2 eV too low on average and up to 0.7 (37 faces of 16 crystals), and five elements' mean surface energies within 21% of measurement; compounds' are untested."}, "notes": ["The surface stress is rough: in our test on one face of a metal, it went from 0.8 to 1.9 N/m with the mesh and the thickness.", "The cut breaks 21.3 La–Mg (3.25 to 3.75 Å) and 14.2 Mg–Mg (3.25 Å) bonds per nm², for the two new faces together.", "The slab's two sides differ, so its energy and stress are their means, and any pair of numbers is in the order of the terminations.", "The slab is bare and stoichiometric. A learned potential (PET-OMat) chose its cut and starting positions, from which r²SCAN relaxed it, with its middle held. A reconstruction may have been missed, and no other thickness was tried."], "caution": "The crystal's structure or ground state is in some doubt; see the notes after the results.", "structure": {"cell": {"a": 7.501}, "sites": [["La", "4a", 0, 0, 0], ["Mg", "4b", 0.5, 0.5, 0.5], ["Mg", "8c", 0.25, 0.25, 0.25]], "relaxed_in": "r²SCAN", "starting_structure": "a measured one from the Crystallography Open Database", "slab": {"atoms": 16, "thickness_A": 15.0, "surface_cell": {"a": 5.3, "b": 5.3, "gamma": 90.0}}}, "values": {"mean_surface_energy_J_per_m2": 0.92, "work_function_eV": [3.1, 3.36], "mean_tensile_surface_stress_averaged_over_directions_N_per_m": 1.3, "outer_atoms_move_out_from_slab_middle_A": [{"La": 0.05, "Mg": -0.18}, {"Mg": 0.11}]}, "ground_state": {"method": "r²SCAN", "program": "dft", "energy_above_hull_meV_per_atom": 0, "magnetic_order": "none"}, "notes_on_the_results": {"notes": ["Another cut of this face gives 1.01 J/m².", "The remaining notes are on the crystal's structure and ground state.", "Learned potentials relaxed some other structures of this formula and put them higher, and DFT didn't calculate them, so one may still be lower."]}, "run_times": {"this_property": ["The learned potential PET-OMat, first guess at the structure, which DFT may not use (4 atoms): 9 s on 4 vCPUs (AMD EPYC).", "The learned potential PET-OMat, screening and relaxations of candidate slabs, 3 runs (at most 112 atoms): from 25 s (1 face) to 66 s (9 faces) on 16 vCPUs (AMD EPYC), summing to 2.0 min.", "r²SCAN relaxation in a fixed cell, 6 runs (cell with vacuum): from 14 s (16 atoms, 49 k-points, 4 steps) to 97 s (32 atoms, 28 k-points, 5 steps) on 16 vCPUs (AMD EPYC), summing to 4.1 min.", "r²SCAN single point, 8 runs: from 18 s (16 atoms, 121 k-points, cell with vacuum) to 97 s (32 atoms, 66 k-points, cell with vacuum) on 16 vCPUs (AMD EPYC), summing to 5.2 min.", "r²SCAN single point, 3 runs (4 atoms): from 27 s (1,815 k-points) to 51 s (2,200 k-points) on 4 vCPUs (AMD EPYC), summing to 1.8 min.", "Together these used 3.1 vCPU-hours.", "These runs were for 6 cuts of its faces together."]}}